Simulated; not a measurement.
{"property": "XPS core-level shifts at a defect", "host": "zinc-blende InP", "formula": "InP", "space_group": "F-43m", "defect": "Mg on a site of In next to S on a site of P", "symbol": "Mg_In–S_P(0)", "charge": 0, "series": ["Core-level shifts of S in zinc-blende InP", "Core-level shifts of Mg in zinc-blende InP", "Core-level shifts of the host's atoms around a guest on a site of In next to S on a site of P in zinc-blende InP"], "method": "Every value is calculated by DFT, and not measured, in the plane-wave PAW program VASP 6.6.1. The cell has 216 sites, on a lattice from r²SCAN in our DFT code, with one mean-value k-point, a cutoff of 320 eV and the PAW files In, Mg_GW, P_GW and S_GW. The start is the lowest state of this charge in an earlier search of many sites, shapes and spins, in r²SCAN and HSE06. Its relaxation is in the meta-GGA r²SCAN, as a closed shell. That state's bonds, charges and core levels are used to choose at most three atoms, within 5.5 Å of the defect. On that structure, r²SCAN, the screened hybrid HSE06 and the GGA PBEsol give each one's binding energy as the difference of two total energies (ΔSCF), without and with a whole core hole. Its electron leaves the cell, the valence electrons relax, and the atoms and the other core electrons are held. The hole has no spin, and there is no spin–orbit coupling. Such an energy holds a constant of the PAW file, so only its shift is given, from a reference in the same supercell. Our own code aligns each cell with the perfect one by its far atoms' core levels, and takes out the potential of a charged defect's images, as Kumagai and Oba's point charges (Phys. Rev. B 89, 195205) in the crystal's calculated static permittivity. Bader charges are from critic2, with the smooth valence density summed in the whole density's basins, so they can differ from all-electron ones. The warm-ups start from neutral atoms' density, which in a charged cell draws a harmless warning from VASP's mixer (BRMIX).", "definitions": "A positive shift is to a higher binding energy. It's that between two peaks of one sample, with one Fermi level, in the limit of few defects. A defect that moves the Fermi level also moves all the peaks together, which isn't counted. A charged defect's own potential is counted, with no screening by free carriers or by a nearby defect of the other sign. The initial-state part is from the Kohn–Sham core level in the ground state, and the screening part is the rest, which is negative where the electrons screen the hole better than at the reference. The final state is the one that an SCF with a closed shell reached, and there are no satellites, widths or intensities. Few atoms lie beside a dilute defect, so a shift doesn't show that its peak could be seen. A small v is a vacancy.", "lab_check": "This method missed its lab check, whose mark was a mean miss of 25%. On 36 shifts of a host's atom with one or two known bonds changed, r²SCAN's mean miss was 0.63 eV, or 56% of the measured shifts' mean size (59% in HSE06 and 52% in PBEsol). Of the 34 that were measured at 0.3 eV or more, it gave 33 the right sign and 1 almost no shift, but it gave the smaller shift of Si–H in silicon the wrong sign. All are lines of O, C, Si, Ge or As, so no metal's line was checked, and none was measured at a lone defect in a bulk crystal. They are of the same bond at a surface, at an interface or in a film, where its strain, screening and charge differ. Our shift was too large in 13 of the 14 where our defect was charged (mostly O–H), and too small in 15 of the 22 where it was neutral. On 6 shifts between two forms of a guest, mostly in heavily doped or implanted samples, r²SCAN's mean miss was 2.55 eV (89%), with every sign right. Most of that miss is from two shifts in SiO₂ between forms of opposite charge, which it made about 2.5 times too large.", "known_error": "In our tests in r²SCAN, a cell about twice as large moved 35 shifts at 16 charged defects by a mean 0.02 eV (1.5% of their mean size) and at most 0.08, and 12 shifts at 6 neutral ones by a mean 0.04 eV (6%) and at most 0.15, at a deep defect in silicon. A cutoff of 600 eV with harder PAW files for the light elements moved 20 shifts by a mean 0.01 eV (0.7%). Like atoms' core levels in the perfect cells differ by up to 0.04 eV, and mostly by under 0.01, so a shift of under 0.1 eV means little. Searching 61 defects again, with three times the random moves, found a lower state at 7 of their 183 stable charges (4%).", "notes": ["With one k-point, atoms that should be alike beside a deep defect in silicon can differ in their places and shifts, and the most shifted of them is the one given. This host's narrow gap probably gives it the same error.", "In our tests on a few gas molecules, the frozen core of this PAW file for S made S 2p shifts about 6% larger than all-electron ΔSCF's in PySCF.", "In our test on one pair of gas molecules, the frozen core of this PAW file for Mg made the Mg 2p shift 13% larger than all-electron ΔSCF's in PySCF.", "In our tests on a few gas molecules, the frozen core of this PAW file for P made P 2p shifts about 8% larger than all-electron ΔSCF's in PySCF."], "lines": [{"line": "S 2p", "atom": "S1", "which": "the defect's own S", "neighbours_in_r²SCAN": "1 Mg at 2.53 Å and 3 In at 2.62 Å", "Bader_charge_in_r²SCAN_e": -1.03, "against": "the line of S_P(+1) in the same crystal", "shift_eV": {"r²SCAN": -0.32, "HSE06": -0.34, "PBEsol": -0.31}, "agreement_between_methods": "The three methods agree on the sign. They span 0.03 eV, or 9% of their mean size.", "parts_in_r²SCAN_eV": {"initial_state": -0.46, "screening": 0.14}, "alignment_and_images_included_in_r²SCAN_eV": -0.19, "reference_sites_in_r²SCAN": [{"neighbours": "4 In at 2.65 Å", "Bader_charge_e": -0.88}]}, {"line": "Mg 2p", "atom": "Mg2", "which": "the defect's own Mg", "neighbours_in_r²SCAN": "3 P at 2.50 Å and 1 S at 2.53 Å", "Bader_charge_in_r²SCAN_e": 1.56, "against": "the line of Mg_In(-1) in the same crystal", "shift_eV": {"r²SCAN": 0.69, "HSE06": 0.71, "PBEsol": 0.64}, "agreement_between_methods": "The three methods agree on the sign. They span 0.07 eV, or 10% of their mean size.", "parts_in_r²SCAN_eV": {"initial_state": 0.62, "screening": 0.07}, "alignment_and_images_included_in_r²SCAN_eV": 0.17, "reference_sites_in_r²SCAN": [{"neighbours": "4 P at 2.51 Å", "Bader_charge_e": 1.55}]}, {"line": "P 2p", "atom": "P3", "which": "the P whose bonds the defect changes most, or one of several such, which is on or near a site of its own, 2.5 Å from the nearest part of the defect", "neighbours_in_r²SCAN": "1 Mg at 2.50 Å and 3 In at 2.53 to 2.55 Å", "Bader_charge_in_r²SCAN_e": -1.06, "against": "the line of P in the perfect crystal", "shift_eV": {"r²SCAN": -0.36, "HSE06": -0.37, "PBEsol": -0.34}, "agreement_between_methods": "The three methods agree on the sign. They span 0.03 eV, or 8% of their mean size.", "parts_in_r²SCAN_eV": {"initial_state": -0.45, "screening": 0.09}, "alignment_and_images_included_in_r²SCAN_eV": -0.02, "reference_sites_in_r²SCAN": [{"neighbours": "4 In at 2.56 Å", "Bader_charge_e": -0.82}]}], "structure_in_r²SCAN": {"shape": "One S lies on a 4-fold site of P, with 1 Mg at 2.53 Å and 3 In at 2.62 Å. One Mg lies on a 4-fold site of In, with 3 P at 2.50 Å and 1 S at 2.53 Å. Those two atoms are 2.53 Å apart.", "largest_force_eV_per_Å": 0.03, "triplet_above_the_closed_shell_at_this_structure_and_k_point_eV": 1.69, "nearest_and_most_shifted_atoms": {"columns": "atom, x, y and z (Å from the defect's middle), Bader charge (e), and initial-state shift (eV; In 3d, Mg 2p, P 2p and S 2p) from its own site in the perfect crystal, or for one of the defect's own atoms from its reference. The initial-state shifts of In are rough here, with the d shell frozen, which has moved them by up to 0.6 eV, or more than their size", "rows": ["S1 -0.730 0.731 -0.730 -1.03 -0.46", "Mg2 0.730 -0.731 0.731 +1.56 +0.62", "P3 -0.689 -2.185 2.186 -1.06 -0.45", "P4 2.186 -2.184 -0.692 -1.06 -0.45", "P5 2.186 0.692 2.184 -1.06 -0.45", "In6 -2.236 -0.800 -2.234 +0.88 +0.42", "In7 -2.236 2.234 0.800 +0.88 +0.42", "In8 0.801 2.238 -2.237 +0.88 +0.42", "In9 -2.162 -0.799 3.709 +0.82 -0.08", "In10 -2.162 -3.709 0.799 +0.82 -0.08", "In11 0.800 -3.709 -2.165 +0.82 -0.08", "In12 0.800 2.165 3.710 +0.82 -0.08", "In13 3.708 -0.798 -2.168 +0.82 -0.08", "In14 3.708 2.168 0.798 +0.82 -0.08", "P15 -3.671 3.671 -0.731 -0.82 +0.11", "P16 -3.671 0.731 -3.671 -0.82 +0.11"]}, "references": {"Mg_In(-1)": "One Mg lies on a 4-fold site of In, with 4 P at 2.51 Å.", "S_P(+1)": "One S lies on a 4-fold site of P, with 4 In at 2.65 Å."}, "primitive_cell_Å": ["2.9534 -2.9534 0.0000", "-2.9534 0.0000 -2.9533", "2.9534 2.9534 0.0000"], "supercell_matrix": [[-3, -6, -3], [-3, 0, 3], [-3, 0, -3]], "nearest_image_Å": 17.7}, "run_times": ["r²SCAN relaxation in VASP, with core levels and a triplet's single point, 3 runs (216 atoms): 1,242 to 1,557 s each on 16 vCPUs (AMD EPYC).", "r²SCAN relaxation of the perfect cell in VASP, with core levels (216 atoms): 286 s on 16 vCPUs (Intel Xeon).", "r²SCAN single point in VASP, and its Bader charges in critic2, 4 runs (216 atoms): 356 to 532 s each on 16 vCPUs (AMD EPYC, Intel Xeon).", "r²SCAN single points without a core hole and with each, in VASP, from a semilocal warm-up, 4 runs (216 atoms): 763 to 1,466 s each on 16 vCPUs (AMD EPYC, Intel Xeon).", "HSE06 single point without a core hole, in VASP, from a semilocal warm-up, 4 runs (216 atoms): 1,389 to 2,840 s each on 16 vCPUs (AMD EPYC).", "HSE06 single point with a core hole, in VASP, from a semilocal warm-up, 6 runs (216 atoms): 1,617 to 2,738 s each on 16 vCPUs (AMD EPYC, Intel Xeon).", "PBEsol single points without a core hole and with each, in VASP, from a semilocal warm-up, 4 runs (216 atoms): 291 to 1,119 s each on 16 vCPUs (AMD EPYC, Intel Xeon).", "PBEsol single point without a core hole, in VASP, from a semilocal warm-up (216 atoms): 126 s on 16 vCPUs (Intel Xeon)."]}